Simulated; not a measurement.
{"formula": "La6FeGe2", "space_group": "P-62m", "property": "Bader charges", "method": {"name": "r²SCAN, with Bader's analysis of the density", "program": "our DFT code", "known_error": "In our tests on over 100 crystals, our DFT code's and VASP's mean charges of an element differed by 0.01 e in the median, and by about 0.3 e at most, in perchlorates, where our DFT code's match a calculation with all the electrons."}, "notes": ["Sites are numbered by element in the order of the structure's list, and are given only where an element's atoms differ by 0.05 e or more.", "A Bader charge is not an oxidation state: in a salt it's usually smaller, and in an alloy it also counts how the atoms share the space.", "Our own script averages the atoms' charges, and gives any maximum of the density on a bond between two like atoms of a non-metal or metalloid to those atoms.", "Electrons between the atoms, as in an electride, count as an atom's unless the density has a maximum there.", "The remaining notes are on the crystal's structure and ground state.", "r²SCAN puts the magnetic metals Cr, Fe and Co too low in energy beside many of their compounds, so one that has been made can seem unstable, most of all where that element is among its competing phases.", "r²SCAN can give a metal moments that are too large, or that the real one lacks, and can choose the wrong order."], "caution": "The crystal's structure or ground state is in some doubt; see the notes after the results.", "structure": {"cell": {"a": 8.059, "c": 4.614}, "sites": [["La", "3f", 0.4322, 0, 0], ["La", "3g", 0.7702, 0, 0.5], ["Fe", "1a", 0, 0, 0], ["Ge", "2d", "1/3", "2/3", 0.5]], "relaxed_in": "r²SCAN", "starting_structure": "a calculated one from the Alexandria database"}, "values": {"mean_charges_e": {"La": 0.89, "Fe": -1.53, "Ge": -1.9}, "charges_of_unlike_sites_e": {"La1": 1.12, "La2": 0.65}, "mean_basin_volumes_Å3": {"La": 27.1, "Fe": 27.6, "Ge": 34.5}}, "ground_state": {"method": "r²SCAN", "program": "our DFT code", "energy_above_hull_meV_per_atom": 51, "magnetic_order": "antiferromagnetic"}, "notes_on_the_results": {"notes": ["The remaining notes are on the crystal's structure and ground state.", "In its magnetic order, a distortion shifts atoms by up to 0.02 Å, which is averaged out in the structure that is given."]}, "run_times": {"this_property": ["Our DFT code, r²SCAN single point with Bader charges (18 atoms, 180 k-points, spin-polarised): 2.5 min on 16 vCPUs (AMD EPYC)."]}}